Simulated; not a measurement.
{"formula": "AgMnTiS4", "space_group": "Imma", "property": "relaxed structure and formation energy", "method": {"name": "r²SCAN", "program": "dft", "known_error": "On magnetic metals in our tests, it missed measured formation enthalpies by 0.08 eV per atom and volumes by 2% on average. Its competing phases and elements may have used any of our builds. Put on one zero, their energies agreed within 0.13 meV per atom in nine of ten, but about one magnetic run in fifty ended in another state."}, "notes": ["A learned potential took the relaxation's first steps, and DFT finished it. No distortion of lower symmetry was looked for, except any that an order of spins or orbitals brings, so the crystal may be unstable against one.", "The hull is built from a list of measured and predicted phases of these elements, in the same method. Most of those were relaxed by a learned potential and then loosely by DFT, which in a few left the potential's cell as it was.", "In our tests the cohesive energies of 22 transition metals missed by 0.4 eV per atom on average, and a compound carries its elements' errors in proportion.", "The states at the Fermi level are averaged over about 0.1 eV.", "A label such as S1 counts that element's sites, in the structure's order.", "Our list of phases has no other structure of this formula, so none was compared.", "Without a U, r²SCAN can turn an insulating sulfide or selenide with moments into a metal, as r²SCAN did GaV₄S₈ in our tests, though most such metals had no gap in HSE06 either.", "r²SCAN can give a metal moments that are too large, or that the real one lacks, and can choose the wrong order."], "structure": {"cell": {"a": 7.223, "b": 7.412, "c": 10.192}, "sites": [["Ag", "4e", 0, 0.25, 0.6271], ["Mn", "4a", 0, 0, 0], ["Ti", "4c", 0.25, 0.25, 0.25], ["S", "8h", 0, 0.0256, 0.2388], ["S", "8i", 0.2245, 0.25, 0.0131]], "relaxed_in": "r²SCAN", "before_relaxation": {"source": "a calculated one, made by putting other elements into a structure from the Materials Project or the Crystallography Open Database and relaxing it with the learned potential PET-OMat", "space_group": "Imma", "cell": {"a": 7.238, "b": 7.363, "c": 10.226}, "sites": [["Ag", "4e", 0, 0.25, 0.6228], ["Mn", "4a", 0, 0, 0], ["Ti", "4c", 0.25, 0.25, 0.25], ["S", "8h", 0, 0.0235, 0.2372], ["S", "8i", 0.2184, 0.25, 0.0115]]}}, "values": {"formation_energy_eV_per_atom": -0.995, "energy_above_hull_meV_per_atom": 3, "cohesive_energy_eV_per_atom": 4.22, "band_gap_eV": 0.0, "states_at_fermi_level_per_eV_per_atom": 0.23, "unenhanced_sommerfeld_coefficient_mJ_per_K2_per_mol_of_atoms": 0.53, "density_g_per_cm3": 4.13, "volume_Å3_per_atom": 19.49, "magnetic_order": "ferromagnetic", "kind_of_order_is_decided_in_this_method": true, "net_moment_μB_per_formula_unit": 4.0, "dimensions_of_bonding": 3, "is_polar": false, "nearest_neighbours_Å": {"Ti–S": 2.42, "Mn–S": 2.44, "Ag–S": 2.45}, "neighbours": {"Ag": "4 S (2 at 2.45 and 2 at 2.46 Å) [AgS₄ tetrahedron]", "Mn": "6 S (2 at 2.44 and 4 at 2.47 Å) [MnS₆ octahedron, angles 82 to 98°]", "Ti": "6 S (2 at 2.42 and 4 at 2.46 Å) [TiS₆ octahedron, angles 84 to 96°]", "S1": "1 Mn at 2.44 Å, 1 Ag at 2.46 Å and 2 Ti at 2.46 Å", "S2": "1 Ti at 2.42 Å, 1 Ag at 2.45 Å and 2 Mn at 2.47 Å"}, "shortest_distances_of_other_pairs_Å": {"Ti–Ti": 3.61, "Mn–Ti": 3.63, "Mn–Mn": 3.71}, "lowest_mixture_of_other_formulas": [{"formula": "TiS2", "space_group": "P-3m1", "share_of_atoms": 0.429, "formation_energy_eV_per_atom": -1.498, "structure_is_from": "the Materials Project"}, {"formula": "AgMn2S4", "space_group": "Fd-3m", "share_of_atoms": 0.333, "formation_energy_eV_per_atom": -0.697, "structure_is_by_analogy": true}, {"formula": "Ag2S", "space_group": "Cmcm", "share_of_atoms": 0.143, "formation_energy_eV_per_atom": -0.125, "structure_is_from": "the Materials Project"}, {"formula": "MnS", "space_group": "F-43m", "share_of_atoms": 0.095, "formation_energy_eV_per_atom": -1.12, "structure_is_from": "the Materials Project"}], "energy_above_that_mixture_meV_per_atom": 3}, "notes_on_the_results": {"notes": ["Through its 4 S, Ag shares corners with 6 Mn and 6 Ti. Through its 6 S, Mn shares edges with 2 Mn and 4 Ti, and corners with 6 Ag. Through its 6 S, Ti shares edges with 4 Mn and 2 Ti, and corners with 6 Ag.", "The formation energy is relative to fcc Ag, antiferromagnetic δ-Mn (lower in r²SCAN than its usual form), ω-Ti (lower in r²SCAN than its usual form) and orthorhombic S₈.", "The MnS in the mixture lies 45 meV per atom below its usual form, which is in space group Fm-3m (COD 9008675).", "It has no gap, as the valence and conduction bands overlap, by at least 0.28 eV."]}, "run_times": {"relaxation_and_ground_state": ["The learned potential PET-OMat, first guess at the structure, which DFT may not use (14 atoms): 11 s on 4 vCPUs (Intel Xeon).", "r²SCAN single point (14 atoms, 48 k-points, spin-polarised): 19 s on 4 vCPUs (AMD EPYC).", "r²SCAN single point, 15 runs (spin-polarised): from 9 s (14 atoms, 5×5×5 k-mesh, light settings) to 58 s (56 atoms, 32 k-points, light settings) on 16 vCPUs (AMD EPYC), summing to 6.1 min.", "r²SCAN relaxation, 3 runs (spin-polarised): from 20 s (14 atoms, 144 k-points, 6 steps) to 56 s (28 atoms, 72 k-points, 8 steps) on 16 vCPUs (AMD EPYC), summing to 2.1 min.", "r²SCAN single point (14 atoms, 48 k-points, spin-polarised): 15 s on 4 vCPUs (AMD EPYC).", "r²SCAN relaxation (14 atoms, 144 k-points, spin-polarised, 9 steps): 29 s on 16 vCPUs (AMD EPYC).", "r²SCAN single point with band energies, 3 runs (14 atoms, 7×7×7 k-mesh, spin-polarised): from 19 s (bands at 41 k-points) to 35 s (bands at 153 k-points) on 16 vCPUs (AMD EPYC), summing to 84 s.", "Together these used 2.7 vCPU-hours."]}}